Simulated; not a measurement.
{"formula": "OsP4", "space_group": "P-1", "property": "electronic permittivity and Born charges", "method": {"name": "HSE06 perturbation theory, with the ions held, on the structure from r²SCAN", "program": "dft", "known_error": "In our tests of HSE06 on 19 crystals without moments, the electronic permittivity was typically 2% from the measured one, and at worst 35% too low."}, "notes": ["The indices and the reflectance, at normal incidence, hold well below the gap and above the vibrations, and the polarisability is by Clausius and Mossotti's relation. A single permittivity is a mean over directions, and the single index and the reflectance follow from the mean electronic permittivity. The principal indices are listed lowest first, and the birefringence is their spread.", "Tensors have x along a and y in the plane of a and b, and a Born tensor is that of the atom at its site's listed position, with a row for each direction of the field. An element's sites are numbered in the structure's order.", "The structure's stability wasn't tested in HSE06.", "The values leave out spin–orbit coupling.", "The remaining notes are on the crystal's structure and ground state.", "The gap in r²SCAN is typically 20 to 30% too narrow, by our tests."], "caution": "Some of these results are doubtful; see the notes after them.", "values": {"electronic_permittivity": 13.3, "refractive_index": 3.65, "principal_refractive_indices": [3.599, 3.649, 3.712], "birefringence": 0.113, "reflectance_below_the_gap": 0.325, "electronic_polarisability_Å3_per_formula_unit": 15.0, "electronic_permittivity_tensor": [[13.3, 0.1, 0], [0.1, 13.0, -0.2], [0, -0.2, 13.7]], "born_charges_e": [{"site": "Os1", "mean": -5.61, "tensor": [[-6.33, -0.19, 0.09], [-0.31, -4.93, -0.22], [0.33, -0.01, -5.59]]}, {"site": "Os2", "mean": -5.39, "tensor": [[-5.81, 0.03, -0.17], [-0.23, -4.8, -0.32], [-0.37, -0.51, -5.56]]}, {"site": "P1", "mean": 1.66, "tensor": [[1.96, -0.17, -0.37], [-0.12, 1.52, -0.05], [-0.08, 0.07, 1.51]]}, {"site": "P2", "mean": 1.65, "tensor": [[1.71, 0.17, 0.01], [0.24, 1.82, -0.02], [-0.38, 0.13, 1.42]]}, {"site": "P3", "mean": 1.5, "tensor": [[1.52, 0.13, -0.22], [0.21, 1.51, 0.15], [0.08, 0.12, 1.46]]}, {"site": "P4", "mean": 1.27, "tensor": [[1.21, 0.24, 0.34], [0.27, 1.13, 0.29], [0.19, 0.02, 1.47]]}, {"site": "P5", "mean": 1.02, "tensor": [[1.24, -0.18, 0.3], [-0.18, 0.65, 0.11], [0.21, 0.33, 1.16]]}, {"site": "P6", "mean": 1.09, "tensor": [[1.33, -0.12, 0.07], [-0.03, 0.63, -0.06], [0.18, -0.14, 1.32]]}]}, "structure": {"cell": {"a": 4.735, "b": 7.177, "c": 7.567, "alpha": 111.22, "beta": 90.36, "gamma": 100.45}, "sites": [["Os", "1a", 0, 0, 0], ["Os", "2i", 0.0594, 0.6281, 0.3284], ["P", "2i", 0.1788, 0.1615, 0.7849], ["P", "2i", 0.2057, 0.7037, 0.8767], ["P", "2i", 0.2724, 0.4271, 0.4509], ["P", "2i", 0.3412, 0.9138, 0.5611], ["P", "2i", 0.3915, 0.1701, 0.2311], ["P", "2i", 0.4008, 0.6334, 0.1007]], "relaxed_in": "r²SCAN", "starting_structure": "a calculated one from the Materials Project"}, "ground_state": {"method": "r²SCAN", "program": "dft", "energy_above_hull_meV_per_atom": 0, "magnetic_order": "none"}, "notes_on_the_results": {"notes": ["Those differ slightly, which adds to the error of any difference between the runs, and can by itself fail a check.", "The field's first k-mesh was too coarse, so HSE06's response is from a finer one.", "Where the gap without exact exchange is narrow or closed, as it is here, HSE06's electronic permittivity can be far off."]}, "run_times": {"this_property": ["HSE06 single point (15 atoms, 24 k-points): 14 s on 16 vCPUs (AMD EPYC).", "HSE06 DFPT permittivity and Born charges with their ground state (15 atoms, 24 k-points): 8.9 min on 16 vCPUs (AMD EPYC).", "r²SCAN DFPT permittivity and Born charges with their ground state (15 atoms, 24 k-points): 40 s on 16 vCPUs (AMD EPYC).", "r²SCAN DFPT permittivity and Born charges with their ground state (15 atoms, 72 k-points, further k-points of its own for the field's response): 68 s on 16 vCPUs (AMD EPYC).", "HSE06 DFPT permittivity and Born charges with their ground state (15 atoms, 84 k-points, further k-points of its own for the field's response): 3.1 min on 32 vCPUs (AMD EPYC).", "Together these used 4.6 vCPU-hours."]}}